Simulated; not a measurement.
{"formula": "La2Cu2O5", "space_group": "Pbam", "property": "dielectric response", "method": {"name": "PBEsol+U (U = 7 eV on Cu) perturbation theory, at 0 K, in its magnetic order", "program": "dft", "known_error": "In our tests of PBEsol on magnetic insulators, nearly all with a U, the electronic permittivity was typically 17% above the measured one (17 crystals, whose mean errors ran from 5 to 40%), and the static one typically 15% off, mostly too high, and at worst by about 43% (19, many measured at room temperature)."}, "notes": ["The indices and the reflectance, at normal incidence, hold well below the gap and above the vibrations, and the polarisability is by Clausius and Mossotti's relation. A single permittivity is a mean over directions, and the single index and the reflectance follow from the mean electronic permittivity. The principal indices are listed lowest first, and the birefringence is their spread.", "Tensors have x along a and y in the plane of a and b, and a Born tensor is that of the atom at its site's listed position, with a row for each direction of the field. An element's sites are numbered in the structure's order.", "The listed frequencies are harmonic, at Γ and transverse, with each degenerate set given once. Stability away from Γ wasn't calculated.", "The remaining notes are on the crystal's structure and ground state.", "r²SCAN can choose the wrong magnetic order, or give one to a crystal that really has none."], "caution": "Some of these results are doubtful; see the notes after them.", "values": {"static_permittivity": 27.8, "electronic_permittivity": 7.63, "ionic_permittivity": 20.2, "refractive_index": 2.76, "principal_refractive_indices": [2.534, 2.624, 3.095], "birefringence": 0.561, "reflectance_below_the_gap": 0.219, "electronic_polarisability_Å3_per_formula_unit": 18.1, "static_permittivity_tensor": [[27.5, 0, 0], [0, 30.4, 0], [0, 0, 25.6]], "electronic_permittivity_tensor": [[6.89, 0, 0], [0, 6.42, 0], [0, 0, 9.58]], "born_charges_e": [{"site": "La", "mean": 4.34, "tensor": [[4.27, 1.11, 0], [0.2, 4.26, 0], [0, 0, 4.5]]}, {"site": "Cu", "mean": 1.81, "tensor": [[1.75, 0.33, 0], [0.51, 1.4, 0], [0, 0, 2.28]]}, {"site": "O1", "mean": -2.41, "tensor": [[-2.46, -0.32, 0], [0.37, -2.35, 0], [0, 0, -2.41]]}, {"site": "O2", "mean": -2.38, "tensor": [[-1.93, 0.25, 0], [0, -2.35, 0], [0, 0, -2.87]]}, {"site": "O3", "mean": -2.57, "tensor": [[-2.86, 0.19, 0], [-0.08, -2.14, 0], [0, 0, -2.71]]}], "infrared_active_frequencies_cm-1": [93, 124, 125, 138, 157, 158, 164, 189, 199, 226, 257, 286, 291, 314, 323, 375, 378, 471, 537, 556, 569, 602], "permittivity_that_each_adds": [0.23, 1.18, 1.49, 4.66, 2.87, 0.26, 1.3, 0.52, 0.0, 2.23, 1.03, 0.84, 0.46, 0.96, 1.16, 0.02, 0.24, 0.1, 0.04, 0.08, 0.15, 0.34], "other_optical_frequencies_cm-1": [54, 62, 70, 83, 108, 135, 137, 148, 154, 167, 176, 182, 196, 211, 217, 283, 283, 303, 305, 308, 317, 322, 324, 409, 489, 567, 593, 595, 601], "highest_polar_longitudinal_frequency_cm-1": 645}, "structure": {"cell": {"a": 5.472, "b": 10.504, "c": 3.883}, "sites": [["La", "4g", 0.193, 0.1382, 0], ["Cu", "4h", 0.2056, 0.3945, 0.5], ["O", "2b", 0, 0, 0.5], ["O", "4g", 0.2135, 0.3964, 0], ["O", "4h", 0.0768, 0.7113, 0.5]], "relaxed_in": "r²SCAN", "starting_structure": "a measured one from the Crystallography Open Database"}, "ground_state": {"method": "r²SCAN", "program": "dft", "energy_above_hull_meV_per_atom": 13, "magnetic_order": "antiferromagnetic"}, "notes_on_the_results": {"notes": ["Perturbation theory here doesn't take r²SCAN with spin, so the crystal was relaxed again in PBEsol+U, with a U of 7 eV on Cu. These results are for that crystal, and the structure that is given is the one from which it began. The new cell is 1.0% smaller, and its gap on the k-mesh is 1.20 eV.", "Of the 20.2 that the ions add to the mean permittivity, 4.66 comes from the vibration at 138 cm⁻¹ (kinetic energy 40% La, 34% Cu and 26% O), 2.87 from that at 157 cm⁻¹ (42% La, 41% Cu and 17% O) and 2.23 from that at 226 cm⁻¹ (75% O and 24% Cu). The lowest vibration that adds 0.1 or more is at 93 cm⁻¹ (50% La, 34% Cu and 15% O), and adds 0.23. The polar vibrations' mean frequency, weighted by what each adds and taken over inverse squares, is 166 cm⁻¹.", "The lowest optical vibration's kinetic energy is 80% La, and the highest one's 87% O and 13% Cu.", "With so narrow a gap the electronic permittivity can be far off.", "Whether it has a gap depends on its magnetic state, since it is a metal in at least one other that was tried.", "The structure's symmetry forbids piezoelectricity.", "The remaining notes are on the crystal's structure and ground state.", "Without a U, the gap in r²SCAN of a compound with moments on an open d shell can be several times too narrow."]}, "run_times": {"this_property": ["PBEsol+U single point, 2 runs (36 atoms, 24 k-points, spin-polarised): 21 to 31 s each on 4 vCPUs (AMD EPYC).", "PBEsol+U single point (36 atoms, 90 k-points, spin-polarised): 48 s on 16 vCPUs (AMD EPYC).", "PBEsol+U search for the lowest filling of the orbitals (36 atoms, 8 k-points, spin-polarised, light settings): 9 s on 4 vCPUs (AMD EPYC).", "PBEsol+U relaxation (36 atoms, 24 k-points, spin-polarised, 9 steps): 83 s on 16 vCPUs (AMD EPYC).", "PBEsol+U single point with band energies, 3 runs (36 atoms, 90 k-points, spin-polarised): from 35 s (bands at 43 k-points) to 1.8 min (bands at 58 k-points) on 16 vCPUs, summing to 3.1 min.", "PBEsol+U DFPT Γ-point phonons, permittivity and Born charges with their ground state (36 atoms, 48 k-points, 192-point k-mesh for the field's response in a reduced basis, spin-polarised): 42 min on 32 vCPUs (AMD EPYC).", "Together these used 24 vCPU-hours."]}}